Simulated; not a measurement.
{"fragment": "Pt(CH3C(O)CHC(CH2)O)", "formula": "PtC5H6O2", "face": "PtSi(011)", "about": "Part of a network of reactions for the thermal atomic layer deposition of PtSi on itself. The slab was cut from the crystal at rev-vdW-DF2's lattice (a = 5.657, b = 3.626, c = 5.967 Å), and is 8.2 Å thick, with its lowest 50% of atoms held and Si outermost. In rev-vdW-DF2 it had the lowest surface energy of 37 endings of 9 low-index faces that aren't polar, each in its smallest cell, at chemical potentials midway between those of the film's equilibria with its two neighbouring solids. In rev-vdW-DF2's tests of this slab with Cl, CO and an adatom, a finer k-mesh than the energies' moved an energy of adsorption by up to 0.02 eV (1.4%), and more held layers by 0.11 eV (9.7%), where the percentages are of those energies' mean size.", "method": "Plane-wave PAW DFT. rev-vdW-DF2 made the structures and vibrations, from starts that learned potentials proposed, and r²SCAN+rVV10, optB88-vdW and RPBE are single points on those structures. optB88-vdW is close kin to rev-vdW-DF2, so their agreement shows little, and RPBE has no dispersion, so it binds large fragments too weakly. A star marks what is adsorbed. Each fragment is alone in its cell on a clean face, where a film that grows is crowded and rough. Energies are electronic, with no zero-point energy unless they say so. The slab is Pt48Si48, with its lowest 48 atoms held, in a cell of 1.58 nm² by 25 Å, with a dipole correction. Its k-mesh is 2×2 shifted for structures and 2×2 shifted for energies, which are extrapolated from a Gaussian smearing of 0.2 eV. Each energy had a search for lower electronic states. rev-vdW-DF2's also tested for a magnet, and the other methods have spin only where it found one. Free molecules and solids were relaxed in rev-vdW-DF2 too, in cells and meshes of their own, and each method has one cutoff for them and the slab. Atoms count as bonded within 1.22 times the sum of their covalent radii plus 0.1 Å, and hollows of different stacking aren't told apart. Wavenumbers are with the slab held still, so by the reduced mass the stretch of a bond to one of its atoms is too low, by up to about half where that atom is much the lighter.", "search": "The learned potential PET-MAD relaxed 112 starts, which were made by docking it at random sites. It then tried 96 changes to the lowest. Another learned potential relaxed 144 more starts. DFT relaxed 5 of the proposed structures.", "known_errors": ["Against 9 binding energies of H, O and small molecules on Ru, Rh and Ir, derived from measurements, the mean absolute error was 0.33 eV (29% of the mean size) in rev-vdW-DF2, 0.49 (43%) in r²SCAN+rVV10, 0.33 (29%) in optB88-vdW and 0.29 (25%) in RPBE. In rev-vdW-DF2, all of them were too strong. RPBE's error is mostly that of NH₃ and two alkanes, which it binds too weakly or not at all. In rev-vdW-DF2, 7 differences between them of over 0.2 eV (0.61 on average) were 25% off, and 100% had the right sign. So rev-vdW-DF2 missed our pass mark (0.2 eV and 25%, with differences under 50% off and 85% right in sign). Trends between faces are barely tested. No measured case had a halogen, a precursor or a large ligand, or was on Mo or a compound.", "In all 26 whole reactions that were checked against tabulated enthalpies (of metal halides, carbonyls and RuO₄), all four methods put the way from the gaseous precursor to the film too far uphill, by a mean 1.6 to 1.9 eV a molecule (47% to 57% of the mean size). Their spread doesn't show this error, and how it's shared among the steps is unknown.", "A random 75 early fragments were searched again, about three times as hard and from another seed. In rev-vdW-DF2 that found a state over 0.1 eV lower (3% of a mean formation energy) in 6 of them, by at most 0.8 eV. The larger ones among them had had about 50 to 65 starts on PET-MAD, where later ones have 112."], "first_starts_that_became_something_else_on_PET-MAD": {"Pt* + CH3C(O)CHC(CH2)O*": 12}, "formation_energy_eV": {"reaction": "Pt(solid) + 5 CH4(g) + 2 H2O(g) → Pt(CH3C(O)CHC(CH2)O)* + 9 H2(g)", "rev-vdW-DF2": 4.09, "r²SCAN+rVV10": 4.35, "optB88-vdW": 3.88, "RPBE": 5.93, "range": "2.05 eV, 45% of their mean size (0.47 eV without RPBE)", "signs": "agree"}, "in_rev-vdW-DF2": {"bonded": "Pt to 2 Pt and 2 Si; C to 1 Si; O to 1 Si", "bonds_to_the_slab_Å": {"Pt1–Si(s)": [2.26, 2.47], "Pt1–Pt(s)": [2.79, 2.81], "C2–Si(s)": [1.95], "O14–Si(s)": [1.68]}, "own_bonds_Å": {"C2–C5": 1.48, "Pt1–O6": 2.26, "C5–O6": 1.26, "C5–C7": 1.46, "C7–C9": 1.36, "C9–C10": 1.49, "C9–O14": 1.36}, "bader_charge_e": -2.0, "bader_charges_e": {"Pt1": -0.59, "C2": -0.6, "C5": 0.85, "O6": -1.09, "C7": -0.03, "C9": 0.56, "C10": 0.03, "O14": -1.36}, "work_function_eV": {"clean": 5.07, "with_it": 4.6}, "d_band_centre_of_the_bonded_atoms_when_clean_eV": -3.4, "largest_move_of_a_slab_atom_Å": 0.31, "poses_and_their_eV_above_it_on_the_structures_mesh": [["Pt to 2 Pt and 2 Si; C to 1 Si; O to 1 Si", 0.0], ["Pt to 4 Pt and 2 Si; C to 1 Si; O to 1 Si", 0.03], ["Pt to 4 Pt and 2 Si; C to 1 Si; O to 1 Si", 0.06], ["Pt to 2 Pt and 2 Si; C to 1 Si; O to 1 Si", 0.22], ["Pt to 1 Pt and 2 Si; C to 1 Si; O to 1 Si", 0.26]], "structure_Å": "Pt1 0.00 0.00 0.64; C2 3.35 1.45 1.74; H3 4.18 1.86 2.33; H4 2.53 2.18 1.63; C5 2.88 0.14 2.24; O6 1.69 -0.27 2.11; C7 3.89 -0.76 2.78; H8 4.69 -0.33 3.39; C9 3.98 -2.08 2.46; C10 5.01 -3.01 2.98; H11 4.52 -3.91 3.39; H12 5.66 -3.35 2.15; H13 5.63 -2.54 3.75; O14 3.15 -2.65 1.55; Si(s) -0.18 -0.36 -1.80; Pt(s) 0.08 2.06 -1.27; Pt(s) 2.19 -0.16 -1.08; Si(s) -2.07 0.80 0.21; Si(s) 4.04 1.14 -0.06; Si(s) 2.97 -2.30 -0.08"}, "run_times": ["a search for a fragment's poses with the learned potential PET-MAD (110 atoms): 834 s on 16 vCPUs (Intel Xeon).", "relaxations with a learned potential, and not DFT (110 atoms): 32 s on one shared H100.", "rev-vdW-DF2 relaxation of a slab, 6 runs (96 to 110 atoms): 43 to 599 s each on 16 vCPUs (AMD EPYC, Intel Xeon).", "rev-vdW-DF2 single point on a slab, with a search for lower electronic states, 4 runs (96 to 110 atoms): 25 to 579 s each on 16 vCPUs (AMD EPYC, Intel Xeon).", "r²SCAN+rVV10 single point on a slab, with a search for lower electronic states, 2 runs (96 to 110 atoms): 137 to 165 s each on 16 vCPUs (AMD EPYC).", "optB88-vdW single point on a slab, with a search for lower electronic states, 2 runs (96 to 110 atoms): 42 to 54 s each on 16 vCPUs (AMD EPYC).", "RPBE single point on a slab, with a search for lower electronic states, 2 runs (96 to 110 atoms): 25 to 33 s each on 16 vCPUs (AMD EPYC).", "rev-vdW-DF2 force constants of an adsorbate by finite differences in the DFT code, 3 runs (110 atoms): 569 to 673 s each on 16 vCPUs (AMD EPYC)."]}